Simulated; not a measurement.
{"formula": "Co3Mn3Sb2O16", "space_group": "P1", "property": "relaxed structure and formation energy", "method": {"name": "r²SCAN+U (U = 2.3 eV on Co and 1.7 eV on Mn)", "program": "dft", "known_error": "On oxides and halides with a U in our tests, it missed measured formation enthalpies by 0.03 eV per atom and volumes by 1% on average. Its competing phases and elements may have used any of our builds. Put on one zero, their energies agreed within 0.13 meV per atom in nine of ten, but about one magnetic run in fifty ended in another state."}, "notes": ["The values with spin–orbit coupling rest on a further run, with no atom moved and the spins started along c. All the others leave it out.", "The hull is built from a list of measured and predicted phases of these elements, in the same method. Most of those were relaxed by a learned potential and then loosely by DFT, which in a few left the potential's cell as it was.", "The energies of the metals with a U, and of O₂, F₂ and Cl₂, each have a shift that is fitted to measured formation enthalpies.", "A label such as Co1 counts that element's sites, in the structure's order.", "The formation energy is relative to Co's fitted energy, Mn's fitted energy, rhombohedral Sb and O₂'s fitted energy.", "Its gap is called direct or indirect in the zone of the magnetic cell, which is twice as large as the crystal's primitive cell and folds its bands.", "In our tests on oxides, the gap in r²SCAN with a U missed measured ones by 0.5 eV on average, and was about as often too wide as too narrow.", "r²SCAN+U can choose the wrong magnetic order, or give one to a crystal that really has none."], "caution": "Some of these results are doubtful; see the notes after them.", "structure": {"cell": {"a": 5.662, "b": 5.669, "c": 9.088, "alpha": 89.96, "beta": 89.72, "gamma": 60.03}, "sites": [["Co", "1a", 0, 0, 0], ["Co", "1a", -0.0006, 0.4942, 0.0007], ["Co", "1a", 0.1709, 0.6641, 0.5003], ["Mn", "1a", 0.496, 1, -0.0013], ["Mn", "1a", 0.6647, 0.6655, 0.4987], ["Mn", "1a", 0.6654, 0.1685, 0.4985], ["Sb", "1a", 0.157, 0.1718, 0.7234], ["Sb", "1a", 0.4906, 0.5062, 0.2206], ["O", "1a", 0.147, 0.6762, 0.1138], ["O", "1a", 0.1626, 0.1612, 0.103], ["O", "1a", 0.3139, 0.8628, 0.8781], ["O", "1a", 0.316, 0.3124, 0.8771], ["O", "1a", 0.3511, 0.3487, 0.3768], ["O", "1a", 0.3507, 0.8003, 0.3778], ["O", "1a", 0.502, 0.9978, 0.6118], ["O", "1a", 0.503, 0.4977, 0.6046], ["O", "1a", 0.6665, 0.6738, 0.1129], ["O", "1a", 0.6668, 0.1586, 0.1116], ["O", "1a", 0.7995, 0.35, 0.376], ["O", "1a", 0.8324, 0.8335, 0.3994], ["O", "1a", 0.8349, 0.8343, 0.9021], ["O", "1a", 0.862, 0.3124, 0.8812], ["O", "1a", 0.9893, 0.5126, 0.6142], ["O", "1a", 0.991, 0.9972, 0.6131]], "relaxed_in": "r²SCAN+U (U = 2.3 eV on Co and 1.7 eV on Mn)", "before_relaxation": {"source": "a calculated one from the Materials Project", "space_group": "P1", "cell": {"a": 5.831, "b": 5.844, "c": 9.275, "alpha": 89.47, "beta": 89.89, "gamma": 60.45}, "sites": [["Co", "1a", 0, 0, 0], ["Co", "1a", 0.0042, 0.4933, 0.0086], ["Co", "1a", 0.166, 0.6577, 0.5062], ["Mn", "1a", 0.496, 0.9951, 0.003], ["Mn", "1a", 0.6623, 0.6559, 0.5021], ["Mn", "1a", 0.6631, 0.1613, 0.5014], ["Sb", "1a", 0.1613, 0.1578, 0.7258], ["Sb", "1a", 0.4961, 0.4952, 0.2235], ["O", "1a", 0.1574, 0.6688, 0.1161], ["O", "1a", 0.1701, 0.1401, 0.1067], ["O", "1a", 0.3117, 0.8608, 0.8819], ["O", "1a", 0.3195, 0.2957, 0.8752], ["O", "1a", 0.3621, 0.3336, 0.3746], ["O", "1a", 0.3636, 0.7841, 0.3759], ["O", "1a", 0.5027, 0.986, 0.614], ["O", "1a", 0.5166, 0.4793, 0.609], ["O", "1a", 0.6663, 0.6618, 0.1134], ["O", "1a", 0.669, 0.1532, 0.1147], ["O", "1a", 0.7974, 0.3438, 0.3801], ["O", "1a", 0.8214, 0.8309, 0.4049], ["O", "1a", 0.8328, 0.8407, 0.9084], ["O", "1a", 0.8693, 0.2904, 0.8792], ["O", "1a", 0.9927, 0.4949, 0.6175], ["O", "1a", 0.9952, 0.9904, 0.614]]}}, "values": {"formation_energy_eV_per_atom": -1.471, "energy_above_hull_meV_per_atom": 85, "band_gap_eV": 1.48, "gap_is_direct": false, "least_direct_gap_eV": 1.5, "density_g_per_cm3": 5.53, "volume_Å3_per_atom": 10.53, "magnetic_order": "antiferromagnetic", "kind_of_order_is_decided_in_this_method": true, "net_moment_μB_per_formula_unit": 0.0, "formation_energy_with_spin_orbit_eV_per_atom": -1.468, "band_gap_with_spin_orbit_eV": 1.45, "dimensions_of_bonding": 3, "is_polar": true, "nearest_neighbours_Å": {"Co–O": 1.85, "Mn–O": 1.87, "Sb–O": 1.95}, "neighbours": {"Co1": "6 O at 1.85 to 1.92 Å [CoO₆ octahedron, angles 82 to 97°]", "Co2 and Co3": "6 O at 1.88 to 1.93 Å [CoO₆ octahedron, angles 80 to 99°]", "Mn1, Mn2 and Mn3": "6 O at 1.87 to 1.93 Å [MnO₆ octahedron, angles 82 to 99°]", "Sb1 and Sb2": "6 O at 1.95 to 2.08 Å [SbO₆ octahedron, angles 76 to 98°]", "O1 and O14": "2 Co at 1.88 to 1.92 Å and 1 Sb at 1.95 to 2.03 Å", "O2 and O13": "2 Co at 1.85 to 1.90 Å and 1 Mn at 1.88 to 1.89 Å", "O3, O4, O5, O6, O9, O10, O15 and O16": "1 Co at 1.90 to 1.93 Å, 1 Mn at 1.90 to 1.92 Å and 1 Sb at 1.95 to 2.07 Å", "O7 and O11": "2 Mn at 1.91 to 1.93 Å and 1 Sb at 1.97 to 2.08 Å", "O8 and O12": "2 Mn at 1.87 to 1.88 Å and 1 Co at 1.89 to 1.90 Å"}, "shortest_distances_of_other_pairs_Å": {"Co–Mn": 2.8, "Co–Co": 2.8, "Mn–Mn": 2.82, "Co–Sb": 2.97, "Mn–Sb": 3.01}, "lowest_mixture_of_other_formulas": [{"formula": "MnO2", "space_group": "P4_2/mnm", "share_of_atoms": 0.375, "formation_energy_eV_per_atom": -1.836, "structure_is_from": "the Materials Project"}, {"formula": "CoSb2O6", "space_group": "P4_2/mnm", "share_of_atoms": 0.375, "formation_energy_eV_per_atom": -1.635, "structure_is_from": "the Materials Project"}, {"formula": "Co3O4", "space_group": "Fd-3m", "share_of_atoms": 0.194, "formation_energy_eV_per_atom": -1.309, "structure_is_from": "the Materials Project"}, {"formula": "O2", "share_of_atoms": 0.056}], "energy_above_that_mixture_meV_per_atom": 85}, "notes_on_the_results": {"notes": ["DFT reaches this structure both by itself and after a learned potential has taken the relaxation's first steps. No distortion of lower symmetry was looked for, except any that an order of spins or orbitals brings, so the crystal may be unstable against one.", "The crystal's structure is within 0.1 Å of space group Cm.", "Through their 6 O, Co1 and Co2 each share edges with 2 Co, 2 Mn and 1 Sb, and corners with 2 Sb. Through its 6 O, Co3 shares edges with 4 Mn and 1 Sb, and corners with 2 Sb. Through its 6 O, Mn1 shares edges with 4 Co and 1 Sb, and corners with 2 Sb. Through their 6 O, Mn2 and Mn3 each share edges with 2 Co, 2 Mn and 1 Sb, and corners with 2 Sb. Through its 6 O, Sb1 shares edges with 2 Co and 1 Mn, and corners with 2 Co and 4 Mn. Through its 6 O, Sb2 shares edges with 1 Co and 2 Mn, and corners with 4 Co and 2 Mn.", "No other structure of this formula was found to lie lower.", "Occupations of the d shells' natural orbitals, out of 1 for each spin, with U = 2.3 eV on Co and 1.7 eV on Mn: Co1, majority 1.00 × 2, 0.99, 0.55, 0.54 and minority 0.99 × 2, 0.44, 0.37, 0.19; Co2, majority 0.99 × 2, 0.98, 0.34, 0.32 and minority 0.99 × 2, 0.98, 0.34, 0.31; Co3, majority 0.99 × 3, 0.34, 0.32 and minority 0.99 × 3, 0.34, 0.31; Mn1, majority 0.99 × 3, 0.50, 0.49 and minority 0.33, 0.32, 0.13, 0.12, 0.10. Other sites are left out.", "The electrons with a U may settle in several states, and this is the lowest that a search found in this cell."]}, "run_times": {"relaxation_and_ground_state": ["The learned potential PET-OMat, first guess at the structure, which DFT may not use (24 atoms): 10 s on 4 vCPUs (Intel Xeon).", "r²SCAN+U single point, 70 runs (spin-polarised): from 18 s (48 atoms, 12 k-points, light settings) to 2.7 min (48 atoms, 24 k-points, light settings) on 16 vCPUs (AMD EPYC), summing to 67 min.", "r²SCAN+U single point (24 atoms, 48 k-points, light settings): 21 s on 4 vCPUs (AMD EPYC).", "r²SCAN+U search for the lowest filling of the orbitals, 3 runs (24 atoms, 12 k-points, spin-polarised, light settings): 25 to 32 min each on 4 vCPUs (AMD EPYC), summing to 84 min.", "r²SCAN+U search for the lowest filling of the orbitals (48 atoms, 6 k-points, spin-polarised, light settings): 58 s on 16 vCPUs (AMD EPYC).", "r²SCAN+U relaxation, 9 runs (spin-polarised): from 56 s (24 atoms, 48 k-points, 6 steps) to 4.8 min (24 atoms, 168 k-points, 16 steps) on 16 vCPUs (AMD EPYC), summing to 22 min.", "r²SCAN+U single point (48 atoms, 24 k-points, spin-polarised, light settings): 3.0 min on 16 vCPUs (AMD EPYC).", "r²SCAN+U single point with band energies, 3 runs (48 atoms, spin-polarised): from 29 s (12 k-points, bands at 10 k-points) to 3.1 min (84 k-points, bands at 105 k-points) on 16 vCPUs (AMD EPYC), summing to 6.0 min.", "r²SCAN+U+SOC single point with band energies (48 atoms, 12 k-points, bands at 10 k-points): 83 s on 16 vCPUs (AMD EPYC).", "Together these used 32 vCPU-hours."]}}